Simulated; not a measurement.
{"step": "Rh(C2H4)2(acac)* → Rh(C2H4)2* + acac*", "covered_by": "acac*, 2 in the cell, or 1.3 a nm²", "abbreviations": {"acac": "acetylacetonate, C5H7O2"}, "face": "Rh(111)", "about": "Part of a network of reactions for the thermal atomic layer deposition of Rh on itself. The slab was cut from the crystal at rev-vdW-DF2's lattice (a = 3.811 Å), and is 6.6 Å thick, with its lowest 50% of atoms held. In rev-vdW-DF2's tests of this slab with Cl, CO and an adatom, a finer k-mesh than the energies' moved an energy of adsorption by up to 0.01 eV (0.6%), a wider cell (where the site was the same) by 0.04 eV (2.1%), and more held layers by 0.06 eV (3.0%), where the percentages are of those energies' mean size. The clean slab has no moment in rev-vdW-DF2, but r²SCAN+rVV10 has a magnetic state that is 3 meV an atom lower, which isn't used.", "method": "Plane-wave PAW DFT in our DFT code. rev-vdW-DF2 made the structures and vibrations, from starts that learned potentials proposed, and r²SCAN+rVV10, optB88-vdW and RPBE are single points on those structures. optB88-vdW is close kin to rev-vdW-DF2, so their agreement shows little. RPBE has no dispersion, so it binds large fragments too weakly, to the slab and to each other. A star marks what is adsorbed. Energies are electronic, with no zero-point energy unless they say so. PET-MAD ran with D3 dispersion. The slab is Rh100, with its lowest 50 atoms held, in a cell of 1.57 nm² by 25 Å, with a dipole correction. Its k-mesh is 2×2 shifted for structures and 3×3 for energies, which are extrapolated from a Gaussian smearing of 0.2 eV. Each energy had a search for lower electronic states. rev-vdW-DF2's also tested for a magnet, and the other methods have spin only where it found one. In a bond or a structure the slab's atoms are marked (s) and the layer's (l), and z is from the slab's highest atom under the layer alone. Atoms count as bonded within 1.22 times the sum of their covalent radii plus 0.1 Å, and hollows of different stacking aren't told apart. Wavenumbers are with the slab held still, so by the reduced mass the stretch of a bond to one of its atoms is too low, by up to about half where that atom is much the lighter. The layer is held still too, so the stretch of a heavy atom's bond to one of its light atoms can be several times too low. The layer's copies are spectators, and whatever the equation names is added to them. Every structure has that same count, which stay whole on the slab but are arranged anew, and its energy is taken against the layer alone, as its own search arranged it, which needn't be the lowest way. What is added can squeeze the spectators into the rest of a small cell, which can cost more than on a wide face at this coverage. Only a metal atom that is added, bare or in a complex, may bond to spectators, and not if one of its ligands is their like. Any other bond to one counts as another species, and so as another step. Whether such a layer would form, or last at a process's temperature, isn't tested here. Each reactant and product is at its lowest found, in a cell of its own with the whole layer. But Rh(C2H4)2(acac)* was sought by landing the free molecule, so a lower form may lie behind a barrier. A path may pass through such a form, and the values still count from the given one.", "the_layer_alone_in_rev-vdW-DF2": {"copies_by_their_bonds": {"C to 1 Rh (×3); O to 1 Rh; O to 2 Rh": 2}}, "search": "The learned potential PET-MAD began 32 scans, tried tops in 80 further arrangements of the spectators, and refined the lowest. DFT tried 3 of its lowest paths, and a lower one may exist. Moves between sites, of the spectators too, are taken to be faster than the step.", "known_errors": ["Against 15 barriers of small molecules on Ru, Rh, Ir and NiAl, derived from measurements (three are those of functionals that match molecular beams, one of them RPBE), the mean absolute error was 0.41 eV (46% of the mean size) in rev-vdW-DF2, 0.50 (55%) in r²SCAN+rVV10, 0.35 (39%) in optB88-vdW and 0.16 (18%) in RPBE. On average rev-vdW-DF2 put the 7 from the gas 0.56 eV (77%) too low, the 5 splittings on the surface 0.29 eV (31%) too low and the 3 recombinations 0.28 eV (22%) too high. In rev-vdW-DF2, 29 differences between them of over 0.2 eV (0.87 on average) were 58% off, and 86% had the right sign. So rev-vdW-DF2 missed our pass mark (0.2 eV and 25%, with differences under 50% off and 85% right in sign). RPBE met it. Trends between faces are barely tested. No measured case had a halogen, a precursor or a large ligand, or was on Mo or a silicide.", "In all 26 whole reactions that were checked against tabulated enthalpies (of metal halides, carbonyls and RuO₄), all four methods put the way from the gaseous precursor to the film too far uphill, by a mean 1.6 to 1.9 eV a molecule (47% to 57% of the mean size). Their spread doesn't show this error, and how it's shared among the steps is unknown.", "That check is of clean faces. Among spectators only two values were checked, water's binding among O on Ru and CO's barrier to burning among O on Rh (with 0.44 of a layer, against the measured 0.5), and the mean absolute error was 0.18 eV (20% of the mean size) in rev-vdW-DF2, 0.33 (37%) in r²SCAN+rVV10, 0.18 (21%) in optB88-vdW and 0.27 (30%) in RPBE. These are too few for a pass.", "A lower arrangement may exist. A fragment that is no step's reactant has seldom had such a start.", "Of 161 random states and tops on covered faces, a search twice as long from another seed found one lower by over 0.1 eV for 29 (18%), by 1.12 eV at most, and only a higher one for 25. It found one for 1 of the 2 that had none.", "In 14 random cases with no spin in the narrower cells, VASP's r²SCAN+rVV10 gave the saddles' heights over their two ends within 0.008 eV of this program's on average (1.0% of their mean size), and 0.04 eV at worst."], "outcome": "The top is a saddle that was converged on DFT's forces, with a negative curvature along its mode. DFT relaxations from its two sides gave the structures before and after it. Those could stop at 0.05 eV/Å, so either may be a shelf and no true minimum.", "top_above_the_reactants_eV": {"covered": {"rev-vdW-DF2": 0.56, "r²SCAN+rVV10": 0.69, "optB88-vdW": 0.55, "RPBE": 0.53, "range": "0.16 eV, 27% of their mean size (0.14 eV without RPBE)"}, "clean": {"rev-vdW-DF2": 0.45, "r²SCAN+rVV10": 0.56, "optB88-vdW": 0.45, "RPBE": 0.38}}, "top_above_the_free_molecule_eV": {"covered": {"rev-vdW-DF2": -1.74, "r²SCAN+rVV10": -2.26, "optB88-vdW": -1.86, "RPBE": 1.6, "range": "3.86 eV, 207% of their mean size (0.52 eV without RPBE)", "signs": "differ, but only by RPBE's"}, "clean": {"rev-vdW-DF2": -2.02, "r²SCAN+rVV10": -2.56, "optB88-vdW": -2.03, "RPBE": 0.85}}, "rise_of_the_top_from_the_clean_face_eV": {"rev-vdW-DF2": 0.28, "r²SCAN+rVV10": 0.3, "optB88-vdW": 0.17, "RPBE": 0.75, "range": "0.58 eV, 155% of their mean size (0.13 eV without RPBE)", "signs": "agree"}, "rates": {"about": "By transition-state theory, at kT/h over the highest in free energy of the top and the two sides, with no tunnelling, diffusion or count of equivalent paths. Where two fragments meet, a constant is per site, and is to be multiplied by both coverages. The adsorbate's atoms vibrate harmonically on a rigid slab, with imaginary modes and those under 50 cm⁻¹ raised to that, which understates the entropy of what is loosely bound. They leave out the layer's own vibrations and the entropy of its arrangements. The products apart have no energy here, so no rise to them is counted.", "°C": [200, 300, 400], "forward": {"rev-vdW-DF2_zero_point_change_to_the_top_eV": -0.04, "rev-vdW-DF2_prefactor_over_the_top_at_300_°C_per_s": "9.3e+12", "log10_rate_constant_per_s": {"rev-vdW-DF2": [7.4, 8.4, 9.2], "r²SCAN+rVV10": [6.0, 7.3, 8.2], "optB88-vdW": [7.5, 8.5, 9.2], "RPBE": [7.7, 8.6, 9.3], "range": [1.7, 1.3, 1.1], "range_without_RPBE": [1.5, 1.2, 1.0]}}, "from_the_gas": {"about": "Of an ideal gas that is trapped at every collision, and then either leaves or takes this step, on 15 sites a nm². It assumes a free way to where the path begins, which may be a ready hole in the layer, so the real chance may be orders of magnitude lower.", "collisions_per_site_and_s_at_10_Pa": [5000.0, 4600.0, 4200.0], "log10_chance_per_collision_if_the_way_in_is_free": {"rev-vdW-DF2": [0.0, 0.0, 0.0], "r²SCAN+rVV10": [0.0, 0.0, 0.0], "optB88-vdW": [0.0, 0.0, 0.0], "RPBE": [-24.0, -21.0, -18.9], "range": [24.0, 21.0, 18.9], "range_without_RPBE": [0.0, 0.0, 0.0]}}}, "in_rev-vdW-DF2": {"apart": {"Rh(C2H4)2(acac)*": "Rh to 2 Rh; C to 1 Rh (×3); O to 1 Rh (×2)"}, "along_the_path": {"before": {"eV_against_the_top_on_the_structures_mesh": -0.57, "parting_Rh1–O27_Å": 2.1, "bonded": "Rh to 2 Rh; C to 1 Rh (×3); O to 1 Rh (×2)"}, "top": {"eV_against_the_top_on_the_structures_mesh": 0.0, "parting_Rh1–O27_Å": 2.41, "bonded": "Rh to 3 Rh; C to 1 Rh (×3); O to 1 Rh (×2)"}, "after": {"eV_against_the_top_on_the_structures_mesh": -0.2, "parting_Rh1–O27_Å": 3.08, "bonded": "Rh to 3 Rh; C to 1 Rh (×3); O to 1 Rh (×2)"}}, "at_the_top": {"bonds_to_the_slab_Å": {"Rh1–Rh(s)": [2.63, 2.69, 2.93], "C18–Rh(s)": [2.24], "O19–Rh(s)": [2.06], "C20–Rh(s)": [2.16], "C22–Rh(s)": [2.23], "O27–Rh(s)": [2.07]}, "own_bonds_Å": {"Rh1–C2": 2.16, "Rh1–C5": 2.15, "C2–C5": 1.41, "Rh1–C8": 2.13, "Rh1–C11": 2.12, "C8–C11": 1.41, "C14–C18": 1.51, "C18–O19": 1.33, "C18–C20": 1.45, "C20–C22": 1.47, "C22–C23": 1.51, "C22–O27": 1.36}, "bader_charge_e": -0.43, "bader_charges_e": {"Rh1": 0.43, "C2": -0.08, "C5": -0.08, "C8": -0.09, "C11": -0.08, "C14": 0.01, "C18": 0.62, "O19": -1.03, "C20": -0.1, "C22": 0.52, "C23": 0.01, "O27": -0.99}, "work_function_eV": {"the_layer_alone": 4.63, "with_it": 4.2}, "wavenumbers_cm-1": "33i 67 84 91 99 106 106 121 142 152 164 185 188 201 215 240 258 275 287 318 355 369 391 425 438 452 463 512 563 609 648 666 781 796 802 844 867 871 900 907 917 942 954 956 976 994 997 1094 1155 1164 1177 1194 1204 1217 1270 1331 1345 1383 1389 1395 1407 1408 1420 1424 1468 1477 2891 2894 2943 3000 3001 3002 3004 3021 3034 3038 3055 3077 3092 3114 3122", "to_the_nearest_spectators_Å": ["H10–H(l) 1.89", "H26–O(l) 2.16"], "structure_Å": "Rh1 0.00 0.00 2.07; C2 0.23 1.22 3.84; H3 0.29 0.60 4.74; H4 -0.56 1.97 3.83; C5 1.36 1.36 3.02; H6 1.47 2.25 2.39; H7 2.29 0.86 3.29; C8 -0.68 -1.47 3.46; H9 -1.04 -1.03 4.39; H10 -1.43 -2.03 2.90; C11 0.70 -1.65 3.22; H12 1.05 -2.42 2.53; H13 1.43 -1.34 3.96; C14 -2.38 4.75 2.73; H15 -2.10 4.60 3.78; H16 -3.41 5.14 2.68; H17 -1.69 5.50 2.30; C18 -2.21 3.44 1.99; O19 -0.95 3.06 1.86; C20 -3.36 2.55 1.94; H21 -4.27 3.00 2.36; C22 -3.45 1.08 1.95; C23 -4.33 0.49 3.01; H24 -3.86 0.67 4.00; H25 -5.32 0.96 3.01; H26 -4.44 -0.59 2.87; O27 -2.35 0.33 1.68; Rh(s) -0.35 -1.46 -0.16; Rh(s) -1.64 0.85 -0.20; Rh(s) 1.05 0.89 -0.17; Rh(s) -3.05 3.28 -0.07; Rh(s) -0.35 3.22 -0.11; Rh(s) -4.35 0.90 -0.09; H(l) -1.44 -3.88 2.49; O(l) -5.85 -1.89 1.87"}}, "notes": ["In RPBE the reactant lies above the free molecule at this structure, so barriers and rates from that state mean little there."], "doubts": ["The barrier to getting through the layer from the gas has no estimate here, and may be what limits this step.", "Some of these results are doubtful; see the notes after them."], "notes_on_the_results": {"doubts": ["On PET-MAD 12 of 112 starts of Rh(C2H4)2(acac)* on the clean face broke up, so it may split as it lands. Its state is only the lowest that stayed whole."]}, "run_times": ["a search for a fragment's layers with the learned potential PET-MAD (226 atoms): 5,466 s on 16 vCPUs (AMD EPYC).", "anneals by molecular dynamics, and relaxations with a learned potential, and not DFT (128 atoms): 128 s on one shared H100.", "relaxations with a learned potential, and not DFT (128 atoms): 2 s on one shared H100.", "rev-vdW-DF2 relaxation of a slab in our DFT code, 4 runs (128 atoms): 183 to 239 s each on 16 vCPUs (AMD EPYC).", "rev-vdW-DF2 single point on a slab in our DFT code, with a search for lower electronic states, 4 runs (128 to 155 atoms): 55 to 1,404 s each on 16 vCPUs (AMD EPYC, Intel Xeon).", "a search for a fragment's poses with the learned potential PET-MAD (127 atoms): 2,050 s on 16 vCPUs (AMD EPYC).", "a search for a step's saddles with the learned potential PET-MAD, 2 runs (127 to 155 atoms): 2,788 to 3,123 s each on 16 vCPUs (Intel Xeon).", "a search for a fragment's poses among spectators with the learned potential PET-MAD (155 atoms): 2,870 s on 16 vCPUs (Intel Xeon).", "rev-vdW-DF2 search for a saddle and its ends in our DFT code, with the learned potential PET-MAD choosing the steps (155 atoms): 3,143 s on 16 vCPUs (Intel Xeon).", "r²SCAN+rVV10 single point on a slab in our DFT code, with a search for lower electronic states, 2 runs (128 to 155 atoms): 434 to 1,005 s each on 16 vCPUs (AMD EPYC, Intel Xeon).", "optB88-vdW single point on a slab in our DFT code, with a search for lower electronic states, 2 runs (128 to 155 atoms): 114 to 181 s each on 16 vCPUs (AMD EPYC, Intel Xeon).", "RPBE single point on a slab in our DFT code, with a search for lower electronic states, 2 runs (128 to 155 atoms): 93 to 96 s each on 16 vCPUs (AMD EPYC).", "rev-vdW-DF2 force constants of an adsorbate by finite differences in our DFT code, 5 runs (155 atoms): 1,284 to 4,379 s each on 16 vCPUs (AMD EPYC, Intel Xeon)."]}